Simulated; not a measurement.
{"formula": "NaNpP2O7", "space_group": "C2", "property": "Mössbauer parameters", "of": {"nucleus": "237Np"}, "method": {"name": "r²SCAN", "program": "dft", "known_error": "In our tests its isomer shifts missed 6 measured ones by 6 mm/s on average, of a range of 92."}, "notes": ["The parameters are for atoms at rest. They are calculated with harder PAW data than usual. Velocities are for the γ ray of 59.54 keV. They are calculated without the U, on the structure and in the magnetic order that r²SCAN+U gave. The coupling is eQVzz, for the ground level's tabulated quadrupole moment Q of +3886 mb (Stone, IAEA, INDC(NDS)-0833, 2021).", "The isomer shift is against NpAl₂, from the density at the nucleus by a straight line that is fitted to the measured shifts of 6 sites. So few sites, of which only one is in a metal, make the known error itself unsure. The one of Np(VI) was missed by 16 mm/s when it was left out of the fit. We haven't compared this nucleus's calculated couplings with measured ones.", "Spin–orbit coupling is left out, which can move the gradients at and beside Np. In our tests it moved some heavy elements' by next to nothing, and Bi's in Bi₂Se₃ by over half.", "The gradients are those of the magnetic state, whose order, uneven filling of the orbitals or slight distortion can give a site a gradient or an asymmetry that the structure's symmetry forbids.", "The remaining notes are on the crystal's structure and ground state.", "The ground state's moments on neptunium are the spins alone, without the orbital moments that spin–orbit coupling brings. The real moments on neptunium, and their order, may be quite different, or they may vanish.", "With spin–orbit coupling a gap in r²SCAN+U is usually too narrow, so it needn't be nearer the real one than the gap without.", "r²SCAN+U can choose the wrong magnetic order, or give one to a crystal that really has none."], "caution": "The crystal's structure or ground state is in some doubt; see the notes after the results.", "structure": {"cell": {"a": 7.041, "b": 9.421, "c": 4.773, "beta": 101.91}, "sites": [["Na", "2a", 0, 0, 0], ["Np", "2a", 0, 0.617, 0], ["P", "4c", 0.2037, 0.296, 0.4225], ["O", "2b", 0, 0.2522, 0.5], ["O", "4c", 0.1521, 0.8098, 0.2944], ["O", "4c", 0.1824, 0.4342, 0.2566], ["O", "4c", 0.2454, 0.1695, 0.2448]], "relaxed_in": "r²SCAN+U (U = 1 eV on Np)", "starting_structure": "a calculated one from the Alexandria database"}, "values": {"sites": {"Np": {"isomer_shift_mm_per_s": 33, "quadrupole_coupling_mm_per_s": null}}}, "ground_state": {"method": "r²SCAN+U", "program": "dft", "energy_above_hull_meV_per_atom": 62, "magnetic_order": "ferromagnetic", "kind_of_order_is_decided_in_this_method": false}, "notes_on_the_results": {"notes": ["At Np the calculation gives a quadrupole coupling eQVzz of −57.64 mm/s, from Vzz = −29.5 along b and η = 0.83, with Vzz in 10²¹ V/m².", "No quadrupole coupling is given as a value, since the f shell may be partly filled, and this calculation can't be relied on for which of its orbitals are filled.", "No hyperfine field is given, since at Np it usually comes mostly from the 5f electrons' orbital moment, which needs spin–orbit coupling.", "The remaining notes are on the crystal's structure and ground state.", "The magnetic order is undecided, since the lowest states are too close to rank with confidence.", "The gap depends on the order: in r²SCAN+U and on the same k-points, another state, with opposed spins and no net moment, has a gap that is 0.11 eV wider.", "The electrons with a U may settle in several states, and this is the lowest that a search found in this cell."]}, "run_times": {"this_property": ["r²SCAN single point (11 atoms, 75 k-points, spin-polarised): 44 s on 4 vCPUs (Intel Xeon).", "r²SCAN single point (11 atoms, 288 k-points, spin-polarised): 38 s on 16 vCPUs (Intel Xeon).", "r²SCAN single point with electric field gradients (11 atoms, 288 k-points, spin-polarised, 800 eV cutoff): 66 s on 16 vCPUs (Intel Xeon).", "Together these used 31 vCPU-minutes."]}}